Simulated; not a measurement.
{"material": "K on c-BN(001)", "family": "contacts to nitride semiconductors", "design": {"semiconductor": "c-BN", "face": "(001)", "contact": "K"}, "name": "K on c-BN(001)", "semiconductor": "c-BN", "semiconductor_face": "(001)", "contact": "K", "contact_structure": "bcc", "contact_space_group": "Im-3m", "spin": "none, so any magnetic order is left out", "terminating_element": null, "segregated_element": null, "method": "Periodic cells of alternating semiconductor and contact, each with two interfaces and its own orientation of the contact, which takes the strain. The learned potential PET-MAD chose each cell's endings and arrangement. Our DFT code then relaxed all but the semiconductor's middle in r²SCAN (PAW, 480 eV). A barrier joins r²SCAN's Fermi level to the bulk's HSE06 band edges through the electrostatic potential in that middle, with spin–orbit coupling in the valence edge. It and the interface energy are means of the cell's two interfaces. The interface energy is against the bulk semiconductor and the strained contact, whose strain energy is the learned potential's, at the chemical potentials given, and against the pure element for any added atoms. A relaxation has settled once its forces are under 0.12 eV/Å and the next step promises under 0.03 eV, or once they are under 0.35 eV/Å and two steps have gained under 0.03 eV.", "check_against_measurements": {"summary": "This method failed its comparison with measurements on such contacts. Against published electron barriers of 13 contacts on GaN and AlN, it was 1.16 eV off (root mean square), though studies of n-type and p-type layers differ by more than that among themselves. Within one study, the difference between two contacts was 1.00 eV off, which is worse than the 0.42 eV of predicting none. AlGaN₂, BN, most compounds and interface energies are unchecked. That comparison came before the search was made to favour stoichiometric faces, and a rerun of most of its cases was still worse than predicting none. The calculated gaps of GaN and AlN are 3.15 and 5.61 eV, against a measured 3.43 (Liu et al., MRS Proceedings) and 6.02 (Physical Review B 82, 075208, 2010). So these values are this method's, and aren't known to be a real contact's.", "properties": {}}, "notes": ["every interface is clean and at 0 K; the search lets the outer 3 to 4 Å of each crystal mix, which for a reactive metal can take up most or all of the contact, as that may be only 11 Å thick", "the search is short and can miss the lowest arrangement, and the barriers have no image lowering or band bending", "the k-mesh is shifted to leave out the zone's centre, so states at a band's very edge aren't sampled; a negative barrier means that the Fermi level lies in the band, and its size is rough", "VASP supplied the band edges' small steps from the k-mesh to the true extrema, and the spin–orbit shift", "the cells aren't all stoichiometric, so the interface energy can hang on the chemical potentials, which are in the middle of any range that the two crystals allow; in some pairs it moves by more than 1 J/m² over that range"], "caution": "Some of these results are doubtful; see the notes after them.", "electron_barrier_eV": null, "hole_barrier_eV": null, "hse06_band_gap_eV": 5.78, "interface_energy_J_per_m2": null, "values_are": "means over the cells", "cells_without_a_result": 0, "barrier_standard_error_eV": null, "barrier_standard_error_is": "from these cells' scatter", "chemical_potentials_against_the_elements_eV": {"B": -1.32, "N": -1.32, "K": 0.0}, "cells": [{"contact_face": "(100)", "contact_strains_percent": [7.0, 7.0], "area_angstrom2": 32.6, "formula": "B48K4N51", "electron_barrier_eV": null, "hole_barrier_eV": null, "interface_energy_J_per_m2": null, "k_mesh": [6, 6, 1], "largest_force_eV_per_angstrom": 0.288, "relaxation_settled": true, "thickest_mixed_layer_angstrom": 0.0, "contact_atoms": 4, "contact_atoms_over_3.6_angstrom_from_the_semiconductors": 0, "structure_from_the_learned_potential": {"lattice_angstrom": [[2.555, 5.11, 0.0], [-5.11, 2.555, 0.0], [0.164, -3.578, 22.448]], "species": ["K", "N", "N", "N", "B", "B", "B", "B", "N", "N", "N", "N", "N", "B", "B", "B", "B", "B", "N", "N", "N", "N", "N", "B", "B", "B", "B", "B", "N", "N", "N", "N", "N", "B", "B", "B", "B", "B", "N", "N", "N", "N", "N", "B", "B", "B", "B", "B", "N", "N", "N", "N", "N", "B", "B", "B", "B", "B", "N", "N", "N", "N", "N", "B", "B", "B", "B", "B", "N", "N", "N", "N", "N", "B", "B", "B", "B", "B", "N", "N", "N", "N", "N", "B", "B", "B", "B", "B", "N", "N", "N", "N", "N", "B", "B", "B", "B", "N", "N", "N", "K", "K", "K"], "cartesian_positions_angstrom": [[-2.547, 5.053, -8.884], [0.004, 3.121, -8.443], [0.065, 4.57, -8.435], [-3.832, 2.55, -8.146], [0.001, 5.007, -7.115], [0.014, 2.673, -7.123], [-4.831, 2.547, -7.119], [-2.832, 2.56, -7.122], [0.018, 6.338, -6.387], [-0.019, 1.335, -6.4], [-2.577, 6.498, -6.292], [-2.527, 3.72, -6.297], [-0.004, 3.837, -6.208], [-1.335, 6.362, -5.43], [-3.771, 3.861, -5.442], [-1.274, 1.28, -5.425], [1.323, 3.853, -5.401], [-1.322, 3.812, -5.397], [-3.82, 5.11, -4.516], [-1.295, 5.107, -4.512], [-3.834, 2.563, -4.518], [1.278, 5.129, -4.502], [-1.281, 2.536, -4.503], [-0.005, 5.114, -3.613], [-2.56, 2.552, -3.611], [-2.556, 5.109, -3.607], [0.006, 0.006, -3.61], [-0.0, 2.551, -3.613], [0.0, 6.387, -2.71], [-2.555, 3.832, -2.71], [-2.555, 6.387, -2.71], [0.0, 1.278, -2.71], [0.0, 3.832, -2.71], [1.278, 3.832, -1.807], [-1.278, 1.278, -1.807], [-1.278, 3.832, -1.807], [-1.278, 6.387, -1.807], [-3.832, 3.832, -1.807], [1.278, 5.11, -0.903], [-1.278, 2.555, -0.903], [-1.278, 5.11, -0.903], [-3.832, 2.555, -0.903], [-3.832, 5.11, -0.903], [-2.555, 5.11, 0.0], [0.0, 0.0, 0.0], [0.0, 2.555, 0.0], [0.0, 5.11, 0.0], [-2.555, 2.555, 0.0], [-2.555, 6.387, 0.903], [0.0, 1.278, 0.903], [0.0, 3.832, 0.903], [0.0, 6.387, 0.903], [-2.555, 3.832, 0.903], [-1.278, 3.832, 1.807], [-1.278, 6.387, 1.807], [-3.832, 3.832, 1.807], [1.278, 3.832, 1.807], [-1.278, 1.278, 1.807], [-1.278, 5.11, 2.71], [-3.832, 2.555, 2.71], [-3.832, 5.11, 2.71], [1.278, 5.11, 2.71], [-1.278, 2.555, 2.71], [0.002, 2.558, 3.609], [0.001, 5.113, 3.617], [-2.558, 2.558, 3.616], [-2.554, 5.117, 3.612], [0.003, 0.003, 3.611], [-2.564, 6.388, 4.51], [-0.002, 3.834, 4.514], [-2.562, 3.836, 4.514], [-0.011, 1.286, 4.508], [-0.009, 6.391, 4.521], [-1.281, 3.836, 5.408], [-1.294, 6.39, 5.415], [1.282, 3.833, 5.417], [-1.278, 1.287, 5.418], [-3.848, 3.84, 5.409], [-3.862, 2.562, 6.3], [1.293, 5.114, 6.306], [-1.286, 2.579, 6.315], [-3.841, 5.11, 6.312], [-1.278, 5.096, 6.313], [-2.583, 2.61, 7.196], [0.019, 5.071, 7.2], [2.55, 5.116, 7.229], [-0.032, 2.617, 7.232], [-2.534, 5.064, 7.227], [-0.007, 6.394, 8.011], [-2.665, 3.821, 8.089], [0.114, 3.861, 8.093], [-2.508, 6.411, 8.194], [-0.064, 1.263, 8.204], [-3.829, 4.118, 8.901], [1.278, 3.565, 8.917], [-1.176, 6.4, 8.926], [-1.402, 1.297, 8.935], [1.271, 2.554, 9.938], [-0.745, 6.434, 10.249], [-1.852, 1.274, 10.256], [-1.226, 3.862, 10.545], [-4.932, 2.886, 11.429], [-0.992, -2.328, 12.728]]}, "structure_relaxed_in_r2scan": {"lattice_angstrom": [[2.555, 5.11, 0.0], [-5.11, 2.555, 0.0], [0.122, -3.328, 22.563]], "species": ["K", "N", "N", "N", "B", "B", "B", "B", "N", "N", "N", "N", "N", "B", "B", "B", "B", "B", "N", "N", "N", "N", "N", "B", "B", "B", "B", "B", "N", "N", "N", "N", "N", "B", "B", "B", "B", "B", "N", "N", "N", "N", "N", "B", "B", "B", "B", "B", "N", "N", "N", "N", "N", "B", "B", "B", "B", "B", "N", "N", "N", "N", "N", "B", "B", "B", "B", "B", "N", "N", "N", "N", "N", "B", "B", "B", "B", "B", "N", "N", "N", "N", "N", "B", "B", "B", "B", "B", "N", "N", "N", "N", "N", "B", "B", "B", "B", "N", "N", "N", "K", "K", "K"], "cartesian_positions_angstrom": [[-2.485, 4.993, -8.885], [0.025, 3.115, -8.47], [0.138, 4.574, -8.46], [-3.842, 2.55, -8.138], [0.028, 5.003, -7.125], [0.018, 2.667, -7.133], [-4.856, 2.546, -7.105], [-2.821, 2.538, -7.112], [0.027, 6.328, -6.402], [-0.028, 1.33, -6.412], [-2.57, 6.482, -6.304], [-2.537, 3.719, -6.315], [-0.003, 3.83, -6.223], [-1.333, 6.355, -5.433], [-3.775, 3.855, -5.442], [-1.275, 1.276, -5.424], [1.323, 3.85, -5.401], [-1.322, 3.804, -5.403], [-3.816, 5.108, -4.521], [-1.295, 5.1, -4.519], [-3.831, 2.553, -4.518], [1.282, 5.124, -4.508], [-1.28, 2.532, -4.507], [-0.001, 5.116, -3.616], [-2.56, 2.55, -3.61], [-2.555, 5.109, -3.608], [0.007, 0.006, -3.61], [0.002, 2.549, -3.615], [0.0, 6.387, -2.71], [-2.555, 3.832, -2.71], [-2.555, 6.387, -2.71], [0.0, 1.278, -2.71], [0.0, 3.832, -2.71], [1.278, 3.832, -1.807], [-1.278, 1.278, -1.807], [-1.278, 3.832, -1.807], [-1.278, 6.387, -1.807], [-3.832, 3.832, -1.807], [1.278, 5.11, -0.903], [-1.278, 2.555, -0.903], [-1.278, 5.11, -0.903], [-3.832, 2.555, -0.903], [-3.832, 5.11, -0.903], [-2.555, 5.11, 0.0], [0.0, 0.0, 0.0], [0.0, 2.555, 0.0], [0.0, 5.11, 0.0], [-2.555, 2.555, 0.0], [-2.555, 6.387, 0.903], [0.0, 1.278, 0.903], [0.0, 3.832, 0.903], [0.0, 6.387, 0.903], [-2.555, 3.832, 0.903], [-1.278, 3.832, 1.807], [-1.278, 6.387, 1.807], [-3.832, 3.832, 1.807], [1.278, 3.832, 1.807], [-1.278, 1.278, 1.807], [-1.278, 5.11, 2.71], [-3.832, 2.555, 2.71], [-3.832, 5.11, 2.71], [1.278, 5.11, 2.71], [-1.278, 2.555, 2.71], [0.0, 2.56, 3.609], [0.001, 5.115, 3.613], [-2.556, 2.554, 3.613], [-2.555, 5.104, 3.61], [0.0, -0.003, 3.612], [-2.556, 6.377, 4.511], [0.006, 3.839, 4.512], [-2.555, 3.828, 4.515], [0.004, 1.285, 4.507], [0.01, 6.39, 4.526], [-1.274, 3.83, 5.412], [-1.282, 6.381, 5.413], [1.285, 3.826, 5.417], [-1.261, 1.282, 5.423], [-3.838, 3.836, 5.416], [-3.848, 2.551, 6.309], [1.301, 5.109, 6.313], [-1.276, 2.571, 6.329], [-3.828, 5.108, 6.323], [-1.268, 5.092, 6.321], [-2.576, 2.601, 7.205], [0.028, 5.063, 7.208], [2.559, 5.107, 7.229], [-0.021, 2.613, 7.245], [-2.522, 5.051, 7.236], [0.002, 6.387, 8.03], [-2.654, 3.816, 8.11], [0.115, 3.849, 8.117], [-2.493, 6.412, 8.205], [-0.057, 1.244, 8.222], [-3.826, 4.095, 8.905], [1.297, 3.566, 8.914], [-1.171, 6.396, 8.931], [-1.396, 1.271, 8.948], [1.292, 2.55, 9.946], [-0.745, 6.449, 10.276], [-1.855, 1.238, 10.291], [-1.178, 3.841, 10.563], [-4.865, 3.046, 11.517], [-0.642, -2.258, 12.713]]}}, {"contact_face": "(100)", "contact_strains_percent": [-4.3, -4.3], "area_angstrom2": 26.1, "formula": "B36K7N36", "electron_barrier_eV": 1.97, "hole_barrier_eV": 3.81, "interface_energy_J_per_m2": 4.25, "k_mesh": [6, 6, 1], "largest_force_eV_per_angstrom": 0.089, "relaxation_settled": true, "thickest_mixed_layer_angstrom": 0.0, "contact_atoms": 7, "contact_atoms_over_3.6_angstrom_from_the_semiconductors": 3, "structure_from_the_learned_potential": {"lattice_angstrom": [[5.11, 0.0, 0.0], [0.0, 5.11, 0.0], [1.315, 1.312, 33.63]], "species": ["K", "K", "K", "N", "N", "B", "B", "B", "B", "N", "N", "N", "N", "B", "B", "B", "B", "N", "N", "N", "N", "B", "B", "B", "B", "N", "N", "N", "N", "B", "B", "B", "B", "N", "N", "N", "N", "B", "B", "B", "B", "N", "N", "N", "N", "B", "B", "B", "B", "N", "N", "N", "N", "B", "B", "B", "B", "N", "N", "N", "N", "B", "B", "B", "B", "N", "N", "N", "N", "B", "B", "B", "B", "N", "N", "K", "K", "K", "K"], "cartesian_positions_angstrom": [[3.845, 5.084, -13.625], [3.84, 2.542, -9.698], [1.285, -0.013, -9.698], [1.276, 2.558, -8.158], [3.831, 0.003, -8.155], [2.268, 2.558, -7.121], [4.824, 0.003, -7.12], [0.284, 2.558, -7.121], [2.838, 0.003, -7.12], [2.552, 1.279, -6.345], [0.0, 1.28, -6.346], [5.108, 3.833, -6.345], [2.554, 3.833, -6.346], [3.832, 1.293, -5.379], [3.832, 3.82, -5.379], [1.277, 3.847, -5.378], [1.278, 1.264, -5.378], [3.832, 0.001, -4.52], [1.277, 2.555, -4.52], [3.832, 2.556, -4.513], [1.276, -0.0, -4.512], [2.553, 2.556, -3.59], [2.557, 0.001, -3.59], [5.112, 2.556, -3.59], [5.108, 0.001, -3.59], [2.555, 3.832, -2.71], [2.555, 1.278, -2.71], [5.11, 3.832, -2.71], [5.11, 1.278, -2.71], [3.832, 1.278, -1.807], [3.832, 3.832, -1.807], [1.278, 1.278, -1.807], [1.278, 3.832, -1.807], [3.832, 2.555, -0.903], [3.832, 5.11, -0.903], [1.278, 2.555, -0.903], [1.278, 5.11, -0.903], [0.0, 0.0, 0.0], [0.0, 2.555, 0.0], [2.555, 0.0, 0.0], [2.555, 2.555, 0.0], [0.0, 1.278, 0.903], [0.0, 3.832, 0.903], [2.555, 1.278, 0.903], [2.555, 3.832, 0.903], [1.278, 3.832, 1.807], [1.278, 1.278, 1.807], [3.832, 3.832, 1.807], [3.832, 1.278, 1.807], [1.278, 5.11, 2.71], [1.278, 2.555, 2.71], [3.832, 5.11, 2.71], [3.832, 2.555, 2.71], [2.556, 2.558, 3.589], [2.556, -0.002, 3.588], [0.001, 2.553, 3.59], [0.0, 0.002, 3.59], [2.556, 1.277, 4.51], [0.001, 3.832, 4.512], [2.554, 3.832, 4.519], [0.001, 1.277, 4.52], [1.264, 3.832, 5.378], [3.846, 3.83, 5.377], [3.819, 1.276, 5.376], [1.294, 1.276, 5.377], [1.279, 5.11, 6.344], [3.834, 2.554, 6.344], [1.278, 2.555, 6.345], [3.833, 5.109, 6.344], [0.001, 2.27, 7.12], [0.0, 0.282, 7.122], [2.556, 4.825, 7.12], [2.555, 2.837, 7.122], [0.002, 1.275, 8.156], [2.556, 3.83, 8.158], [0.016, 3.828, 9.724], [2.571, 1.272, 9.725], [0.026, 1.267, 13.654], [2.594, 3.83, 16.836]]}, "structure_relaxed_in_r2scan": {"lattice_angstrom": [[5.11, 0.0, 0.0], [0.0, 5.11, 0.0], [1.305, 1.308, 33.596]], "species": ["K", "K", "K", "N", "N", "B", "B", "B", "B", "N", "N", "N", "N", "B", "B", "B", "B", "N", "N", "N", "N", "B", "B", "B", "B", "N", "N", "N", "N", "B", "B", "B", "B", "N", "N", "N", "N", "B", "B", "B", "B", "N", "N", "N", "N", "B", "B", "B", "B", "N", "N", "N", "N", "B", "B", "B", "B", "N", "N", "N", "N", "B", "B", "B", "B", "N", "N", "N", "N", "B", "B", "B", "B", "N", "N", "K", "K", "K", "K"], "cartesian_positions_angstrom": [[3.842, 5.076, -13.866], [3.828, 2.552, -9.706], [1.273, -0.002, -9.707], [1.272, 2.554, -8.231], [3.828, -0.001, -8.228], [2.248, 2.554, -7.164], [4.803, -0.001, -7.162], [0.297, 2.554, -7.164], [2.852, -0.001, -7.162], [2.548, 1.277, -6.333], [-0.004, 1.277, -6.333], [5.106, 3.831, -6.333], [2.549, 3.831, -6.333], [3.827, 1.3, -5.419], [3.828, 3.811, -5.42], [1.273, 3.856, -5.417], [1.272, 1.256, -5.417], [3.83, 0.0, -4.522], [1.276, 2.556, -4.523], [3.832, 2.556, -4.508], [1.275, 0.001, -4.508], [2.55, 2.555, -3.613], [2.556, 0.0, -3.613], [5.113, 2.555, -3.613], [5.104, 0.0, -3.612], [2.555, 3.832, -2.71], [2.555, 1.278, -2.71], [5.11, 3.832, -2.71], [5.11, 1.278, -2.71], [3.832, 1.278, -1.807], [3.832, 3.832, -1.807], [1.278, 1.278, -1.807], [1.278, 3.832, -1.807], [3.832, 2.555, -0.903], [3.832, 5.11, -0.903], [1.278, 2.555, -0.903], [1.278, 5.11, -0.903], [0.0, 0.0, 0.0], [0.0, 2.555, 0.0], [2.555, 0.0, 0.0], [2.555, 2.555, 0.0], [0.0, 1.278, 0.903], [0.0, 3.832, 0.903], [2.555, 1.278, 0.903], [2.555, 3.832, 0.903], [1.278, 3.832, 1.807], [1.278, 1.278, 1.807], [3.832, 3.832, 1.807], [3.832, 1.278, 1.807], [1.278, 5.11, 2.71], [1.278, 2.555, 2.71], [3.832, 5.11, 2.71], [3.832, 2.555, 2.71], [2.555, 2.559, 3.611], [2.555, -0.005, 3.611], [0.0, 2.553, 3.611], [0.0, 0.003, 3.611], [2.556, 1.278, 4.505], [0.0, 3.833, 4.507], [2.555, 3.832, 4.522], [-0.0, 1.278, 4.519], [1.255, 3.831, 5.417], [3.855, 3.832, 5.417], [3.81, 1.277, 5.417], [1.3, 1.277, 5.416], [1.278, 5.109, 6.33], [3.832, 2.555, 6.332], [1.278, 2.554, 6.331], [3.832, 5.11, 6.331], [-0.0, 2.252, 7.159], [0.0, 0.3, 7.159], [2.555, 4.807, 7.16], [2.554, 2.855, 7.16], [-0.0, 1.276, 8.225], [2.555, 3.831, 8.226], [-0.002, 3.83, 9.705], [2.555, 1.275, 9.704], [0.044, 1.272, 13.868], [2.593, 3.829, 16.812]]}}, {"contact_face": "(110)", "contact_strains_percent": [1.5, -4.3], "area_angstrom2": 39.2, "formula": "B54K10N57", "electron_barrier_eV": 2.0, "hole_barrier_eV": 3.78, "interface_energy_J_per_m2": 4.19, "rough_electron_barriers_at_the_semiconductors_upper_and_lower_faces_from_the_field_in_its_middle_eV": [1.23, 2.77], "k_mesh": [6, 4, 1], "largest_force_eV_per_angstrom": 0.131, "relaxation_settled": true, "thickest_mixed_layer_angstrom": 0.0, "contact_atoms": 10, "contact_atoms_over_3.6_angstrom_from_the_semiconductors": 4, "structure_from_the_learned_potential": {"lattice_angstrom": [[5.11, 0.0, 0.0], [0.0, 7.665, 0.0], [-2.696, 1.319, 31.775]], "species": ["K", "K", "K", "N", "N", "N", "N", "N", "B", "B", "B", "B", "B", "B", "N", "N", "N", "N", "N", "N", "B", "B", "B", "B", "B", "B", "N", "N", "N", "N", "N", "N", "B", "B", "B", "B", "B", "B", "N", "N", "N", "N", "N", "N", "B", "B", "B", "B", "B", "B", "N", "N", "N", "N", "N", "N", "B", "B", "B", "B", "B", "B", "N", "N", "N", "N", "N", "N", "B", "B", "B", "B", "B", "B", "N", "N", "N", "N", "N", "N", "B", "B", "B", "B", "B", "B", "N", "N", "N", "N", "N", "N", "B", "B", "B", "B", "B", "B", "N", "N", "N", "N", "N", "N", "B", "B", "B", "B", "B", "B", "N", "N", "N", "N", "K", "K", "K", "K", "K", "K", "K"], "cartesian_positions_angstrom": [[2.591, 3.796, -10.242], [0.158, 6.021, -9.931], [0.02, 1.57, -9.871], [1.258, 0.005, -8.156], [3.84, 4.639, -8.03], [3.837, 3.028, -8.025], [1.277, 4.625, -8.023], [1.275, 3.038, -8.023], [2.554, 4.95, -7.229], [2.553, 2.715, -7.226], [0.004, 4.946, -7.215], [5.114, 2.722, -7.213], [2.264, 0.003, -7.156], [0.276, 0.002, -7.122], [2.572, 6.366, -6.411], [2.571, 1.3, -6.409], [5.086, 1.302, -6.398], [5.088, 6.365, -6.399], [2.557, 3.835, -6.157], [5.11, 3.835, -6.151], [3.83, 6.383, -5.449], [3.829, 1.285, -5.449], [1.281, 6.362, -5.429], [1.28, 1.304, -5.427], [1.282, 3.834, -5.33], [3.831, 3.832, -5.326], [1.278, -0.0, -4.553], [3.83, 0.002, -4.553], [3.83, 2.525, -4.488], [1.279, 5.136, -4.489], [1.277, 2.53, -4.49], [3.831, 5.139, -4.491], [2.559, 0.0, -3.621], [2.557, 2.539, -3.597], [2.559, 5.126, -3.598], [5.106, 0.0, -3.622], [5.107, 2.539, -3.597], [5.107, 5.126, -3.598], [2.555, 1.278, -2.71], [2.555, 3.832, -2.71], [2.555, 6.387, -2.71], [5.11, 1.278, -2.71], [5.11, 3.832, -2.71], [5.11, 6.387, -2.71], [3.832, 6.387, -1.807], [3.832, 1.278, -1.807], [3.832, 3.832, -1.807], [1.278, 6.387, -1.807], [1.278, 1.278, -1.807], [1.278, 3.832, -1.807], [3.832, 7.665, -0.903], [3.832, 2.555, -0.903], [3.832, 5.11, -0.903], [1.278, 7.665, -0.903], [1.278, 2.555, -0.903], [1.278, 5.11, -0.903], [0.0, 5.11, 0.0], [0.0, 0.0, 0.0], [0.0, 2.555, 0.0], [2.555, 5.11, 0.0], [2.555, 0.0, 0.0], [2.555, 2.555, 0.0], [0.0, 6.387, 0.903], [0.0, 1.278, 0.903], [0.0, 3.832, 0.903], [2.555, 6.387, 0.903], [2.555, 1.278, 0.903], [2.555, 3.832, 0.903], [1.278, 3.832, 1.807], [1.278, 6.387, 1.807], [1.278, 1.278, 1.807], [3.832, 3.832, 1.807], [3.832, 6.387, 1.807], [3.832, 1.278, 1.807], [1.278, 5.11, 2.71], [1.278, 7.665, 2.71], [1.278, 2.555, 2.71], [3.832, 5.11, 2.71], [3.832, 7.665, 2.71], [3.832, 2.555, 2.71], [2.566, 2.552, 3.596], [2.562, 5.11, 3.592], [2.562, 0.005, 3.598], [-0.01, 2.559, 3.596], [-0.007, 5.105, 3.597], [-0.004, 0.002, 3.592], [2.56, 3.829, 4.511], [2.566, 6.391, 4.515], [5.108, 1.281, 4.512], [5.1, 6.383, 4.512], [2.578, 1.278, 4.525], [5.092, 3.831, 4.524], [1.276, 6.386, 5.342], [1.275, 1.28, 5.362], [1.285, 3.83, 5.36], [3.836, 6.388, 5.414], [3.805, 3.85, 5.42], [3.865, 1.26, 5.422], [1.252, 5.054, 6.256], [1.303, 0.054, 6.26], [1.282, 2.555, 6.331], [3.831, 2.551, 6.364], [3.792, 5.135, 6.409], [3.876, 7.642, 6.419], [2.44, 5.391, 7.016], [0.123, 7.381, 7.04], [0.013, 2.88, 7.118], [2.542, 2.233, 7.141], [2.513, 0.063, 7.334], [0.044, 5.045, 7.356], [2.084, 6.346, 8.048], [0.49, 6.419, 8.068], [0.04, 3.794, 8.171], [2.517, 1.307, 8.195], [5.075, 1.559, 9.671], [2.509, 3.902, 9.698], [2.497, 7.265, 10.456], [2.5, 1.87, 14.003], [5.051, 5.548, 13.68], [5.058, 1.298, 18.19], [2.485, 5.153, 17.558]]}, "structure_relaxed_in_r2scan": {"lattice_angstrom": [[5.11, 0.0, 0.0], [0.0, 7.665, 0.0], [-2.744, 1.234, 32.245]], "species": ["K", "K", "K", "N", "N", "N", "N", "N", "B", "B", "B", "B", "B", "B", "N", "N", "N", "N", "N", "N", "B", "B", "B", "B", "B", "B", "N", "N", "N", "N", "N", "N", "B", "B", "B", "B", "B", "B", "N", "N", "N", "N", "N", "N", "B", "B", "B", "B", "B", "B", "N", "N", "N", "N", "N", "N", "B", "B", "B", "B", "B", "B", "N", "N", "N", "N", "N", "N", "B", "B", "B", "B", "B", "B", "N", "N", "N", "N", "N", "N", "B", "B", "B", "B", "B", "B", "N", "N", "N", "N", "N", "N", "B", "B", "B", "B", "B", "B", "N", "N", "N", "N", "N", "N", "B", "B", "B", "B", "B", "B", "N", "N", "N", "N", "K", "K", "K", "K", "K", "K", "K"], "cartesian_positions_angstrom": [[2.618, 3.788, -10.266], [0.158, 6.031, -10.03], [0.153, 1.629, -9.996], [1.253, 0.001, -8.149], [3.841, 4.646, -8.05], [3.842, 3.02, -8.044], [1.283, 4.636, -8.049], [1.283, 3.031, -8.044], [2.556, 4.948, -7.244], [2.556, 2.714, -7.241], [0.009, 4.942, -7.235], [5.119, 2.722, -7.23], [2.264, 0.002, -7.173], [0.276, 0.001, -7.14], [2.571, 6.367, -6.412], [2.572, 1.299, -6.407], [5.089, 1.302, -6.395], [5.088, 6.364, -6.398], [2.559, 3.831, -6.172], [5.113, 3.834, -6.166], [3.828, 6.378, -5.469], [3.83, 1.284, -5.465], [1.279, 6.355, -5.449], [1.279, 1.307, -5.445], [1.282, 3.832, -5.352], [3.832, 3.833, -5.349], [1.278, -0.002, -4.557], [3.831, -0.003, -4.555], [3.831, 2.53, -4.493], [1.278, 5.131, -4.492], [1.279, 2.534, -4.492], [3.831, 5.135, -4.492], [2.558, -0.0, -3.634], [2.559, 2.54, -3.608], [2.558, 5.125, -3.608], [5.106, -0.0, -3.635], [5.105, 2.54, -3.609], [5.106, 5.125, -3.608], [2.555, 1.278, -2.71], [2.555, 3.832, -2.71], [2.555, 6.387, -2.71], [5.11, 1.278, -2.71], [5.11, 3.832, -2.71], [5.11, 6.387, -2.71], [3.832, 6.387, -1.807], [3.832, 1.278, -1.807], [3.832, 3.832, -1.807], [1.278, 6.387, -1.807], [1.278, 1.278, -1.807], [1.278, 3.832, -1.807], [3.832, 7.665, -0.903], [3.832, 2.555, -0.903], [3.832, 5.11, -0.903], [1.278, 7.665, -0.903], [1.278, 2.555, -0.903], [1.278, 5.11, -0.903], [0.0, 5.11, 0.0], [0.0, 0.0, 0.0], [0.0, 2.555, 0.0], [2.555, 5.11, 0.0], [2.555, 0.0, 0.0], [2.555, 2.555, 0.0], [0.0, 6.387, 0.903], [0.0, 1.278, 0.903], [0.0, 3.832, 0.903], [2.555, 6.387, 0.903], [2.555, 1.278, 0.903], [2.555, 3.832, 0.903], [1.278, 3.832, 1.807], [1.278, 6.387, 1.807], [1.278, 1.278, 1.807], [3.832, 3.832, 1.807], [3.832, 6.387, 1.807], [3.832, 1.278, 1.807], [1.278, 5.11, 2.71], [1.278, 7.665, 2.71], [1.278, 2.555, 2.71], [3.832, 5.11, 2.71], [3.832, 7.665, 2.71], [3.832, 2.555, 2.71], [2.566, 2.551, 3.609], [2.561, 5.11, 3.603], [2.562, 0.002, 3.607], [-0.011, 2.558, 3.609], [-0.007, 5.108, 3.608], [-0.006, 0.0, 3.603], [2.558, 3.83, 4.509], [2.565, 6.39, 4.512], [5.107, 1.279, 4.509], [5.1, 6.386, 4.512], [2.571, 1.273, 4.521], [5.092, 3.834, 4.522], [1.277, 6.388, 5.368], [1.274, 1.286, 5.387], [1.281, 3.826, 5.386], [3.833, 6.389, 5.441], [3.807, 3.848, 5.444], [3.857, 1.266, 5.442], [1.256, 5.066, 6.248], [1.3, 0.048, 6.256], [1.28, 2.553, 6.32], [3.83, 2.552, 6.35], [3.796, 5.14, 6.399], [3.87, 7.639, 6.405], [2.444, 5.359, 7.048], [0.115, 7.413, 7.066], [0.012, 2.856, 7.135], [2.543, 2.261, 7.163], [2.498, 0.075, 7.37], [0.062, 5.033, 7.39], [2.072, 6.351, 8.049], [0.493, 6.421, 8.063], [0.04, 3.79, 8.174], [2.514, 1.311, 8.201], [5.05, 1.597, 9.766], [2.508, 3.908, 9.756], [2.431, 7.216, 10.536], [2.527, 1.767, 14.22], [5.051, 5.458, 13.906], [5.067, 1.46, 18.216], [2.477, 5.263, 17.797]]}}], "notes_on_the_results": {"known_limit": "This design's search didn't favour stoichiometric faces. ", "why_null": "In cell 1 the contact is so thin that every atom of it touches the semiconductor, so perhaps no metal is left, though that needn't change its barrier.", "notes": ["in cell 1 the two interfaces together hold much more N than the semiconductor's formula gives, as the search could add and remove atoms; a real contact with less N to draw on could have another barrier", "in cell 1 the thin contact has sheared, changed its structure or lost its order, as most atoms in its middle have left its crystal's sites, and the interface energy includes what that gained"]}, "run_times": ["structure search with the learned potential PET-MAD, 3 runs (79 to 121 atoms): 371 to 853 s each on 16 vCPUs (AMD EPYC, Intel Xeon).", "r²SCAN relaxation in our DFT code, 3 runs (79 to 121 atoms): 90 to 278 s each on 16 vCPUs (AMD EPYC, Intel Xeon).", "r²SCAN single point in our DFT code (103 atoms): 103 s on 16 vCPUs (AMD EPYC).", "r²SCAN single point in our DFT code, 2 runs (79 to 121 atoms): 40 to 102 s each on 16 vCPUs (AMD EPYC)."]}